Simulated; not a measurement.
{"formula": "Cu5Zn7", "space_group": "C2/m", "property": "orbital make-up of the electronic states", "method": {"name": "r²SCAN, with Löwdin's projections of the states", "program": "our DFT code", "known_error": "In our tests on 61 crystals, our DFT code and VASP agreed within 0.05 eV on a centre and 1 point on a share nine times in ten, but another choice of orbitals often changes a share by 10 to 60% of itself, and typically moves a centre by 0.1 eV, or by 0.3 for an early metal's d and 0.7 for a metal's p."}, "notes": ["Our DFT code projects the states on free atoms' orbitals, made orthogonal by Löwdin's method, and our own script averages over energy, so counts and shares are approximate.", "A shell's centre is the mean energy of the middle 80% of its filled states, over all its element's atoms, and its marks are the means around their 10% and 90% points. Its count includes its share of the bonds, so a formally empty shell has one too.", "In our tests against measurement (in arXiv:1505.05245 and arXiv:2007.11150), r²SCAN put the d states of Zn and Cd 1.6 to 3.2 eV too high.", "Energies are from the Fermi level, and states are counted down to −12 eV, or −17 for Zn 3d. A shell may have gaps between its marks, so its centre is a mean and needn't be a level. Weight in a distant band can pull a mark far out, and the centre too.", "Densities of states are of both spins, and are converged to about 5%, except beside narrow peaks and in dips. Those at the Fermi level are averaged over about 0.1 eV, so beside a steep edge they take in its tail."], "caution": "Some of these results are doubtful; see the notes after them.", "structure": {"cell": {"a": 13.409, "b": 2.676, "c": 9.659, "beta": 118.36}, "sites": [["Cu", "2a", 0, 0, 0], ["Cu", "4i", 0.1665, 0, 0.4995], ["Cu", "4i", 0.3038, 0, 0.2544], ["Zn", "2d", 0, 0.5, 0.5], ["Zn", "4i", 0.0338, 0, 0.7527], ["Zn", "4i", 0.3319, 0, 0.9926], ["Zn", "4i", 0.3601, 0, 0.7432]], "relaxed_in": "r²SCAN", "starting_structure": "a calculated one from the Alexandria database"}, "values": {"filled_shells": {"Cu 3d": {"electrons_per_atom": 9.8, "centre_eV": -3.32, "lower_mark_eV": -4.5, "upper_mark_eV": -2.4}, "Zn 3d": {"electrons_per_atom": 10.0, "centre_eV": -7.89, "lower_mark_eV": -8.5, "upper_mark_eV": -7.3}}, "states_at_the_fermi_level_per_eV_per_atom": 0.25, "mean_states_per_eV_per_atom_in_ranges_from_the_fermi_level": {"−1.5 to 0 eV": 0.29, "−0.3 to 0 eV": 0.27, "0 to 0.3 eV": 0.25, "0 to 1.5 eV": 0.21}, "shares_at_the_fermi_level_percent": {"Cu 3d": 13, "Zn 3d": 2, "the rest": 86}, "states_at_the_fermi_level_per_eV_per_atom_of_its_element": {"Cu 3d": 0.076, "Zn 3d": 0.007}}, "ground_state": {"method": "r²SCAN", "program": "our DFT code", "energy_above_hull_meV_per_atom": 48, "magnetic_order": "none"}, "notes_on_the_results": {"notes": ["Within 1.5 eV of the Fermi level the density of states, per eV and atom and averaged over about 0.1 eV, is highest (0.36) at the lower end of that range. Within 1.5 eV of the Fermi level it is lowest (0.17) at the upper end of that range.", "The rest of the states lies in shells that aren't named, such as most elements' outer s, or in no orbital, as between the atoms. At the Fermi level it is so large that the named shells are a poor description. Most metals' empty p shells aren't projected on, so their neighbours' counts and shares take in part of that weight."]}, "run_times": {"this_property": ["Our DFT code, r²SCAN single point with density of states (12 atoms, 14×14×14 k-mesh, 25×25×25 k-mesh for the density of states): 4.8 min on 16 vCPUs (AMD EPYC)."]}}